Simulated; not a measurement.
{"formula": "W2Ni3Ir4", "space_group": "C2/m", "property": "relaxed structure and formation energy", "method": {"name": "r²SCAN", "program": "dft", "known_error": "On alloys and other crystals with few anions or none in our tests, it missed measured formation enthalpies by 0.05 eV per atom and volumes by 1.5% on average. Its competing phases and elements may have used any of our builds. Put on one zero, their energies agreed within 0.13 meV per atom in nine of ten, but about one magnetic run in fifty ended in another state."}, "notes": ["A learned potential took the relaxation's first steps, and DFT finished it. No distortion of lower symmetry was looked for, except any that an order of spins or orbitals brings, so the crystal may be unstable against one.", "The values with spin–orbit coupling rest on a further run, with no atom moved. All the others leave it out.", "The hull is built from a list of measured and predicted phases of these elements, in the same method. Most of those were relaxed by a learned potential and then loosely by DFT, which in a few left the potential's cell as it was.", "In our tests the cohesive energies of 22 transition metals missed by 0.4 eV per atom on average, and a compound carries its elements' errors in proportion.", "The states at the Fermi level are averaged over about 0.1 eV.", "A label such as Ni1 counts that element's sites, in the structure's order.", "The formation energy is relative to bcc W, ferromagnetic fcc Ni and fcc Ir.", "Our list of phases has no other structure of this formula, so none was compared."], "structure": {"cell": {"a": 8.399, "b": 3.79, "c": 7.9, "beta": 107.13}, "sites": [["W", "4i", 0.3305, 0, 0.7748], ["Ni", "2a", 0, 0, 0], ["Ni", "4i", 0.3313, 0, 0.4481], ["Ir", "4i", 0.0053, 0, 0.3388], ["Ir", "4i", 0.3385, 0, 0.1128]], "relaxed_in": "r²SCAN", "before_relaxation": {"source": "a calculated one from the Alexandria database", "space_group": "C2/m", "cell": {"a": 8.489, "b": 3.818, "c": 7.974, "beta": 107.27}, "sites": [["W", "4i", 0.3307, 0, 0.7751], ["Ni", "2a", 0, 0, 0], ["Ni", "4i", 0.3308, 0, 0.4473], ["Ir", "4i", 0.0048, 0, 0.3385], ["Ir", "4i", 0.3382, 0, 0.1126]]}}, "values": {"formation_energy_eV_per_atom": -0.193, "energy_above_hull_meV_per_atom": 71, "cohesive_energy_eV_per_atom": 6.68, "band_gap_eV": 0.0, "states_at_fermi_level_per_eV_per_atom": 0.92, "unenhanced_sommerfeld_coefficient_mJ_per_K2_per_mol_of_atoms": 2.17, "density_g_per_cm3": 18.14, "volume_Å3_per_atom": 13.35, "magnetic_order": "none", "formation_energy_with_spin_orbit_eV_per_atom": -0.197, "band_gap_with_spin_orbit_eV": 0.0, "states_at_fermi_level_with_spin_orbit_per_eV_per_atom": 0.91, "dimensions_of_bonding": 3, "is_polar": false, "nearest_neighbours_Å": {"Ir–Ir": 2.57, "W–Ni": 2.58, "Ni–Ir": 2.62}, "neighbours": {"W": "5 Ni (1 at 2.58, 2 at 2.67 and 2 at 2.70 Å) and 7 Ir at 2.65 to 2.70 Å [cuboctahedron]", "Ni1": "8 Ir (4 at 2.63, 2 at 2.66 and 2 at 2.72 Å) and 4 W at 2.70 Å [cuboctahedron]", "Ni2": "3 W (1 at 2.58 and 2 at 2.67 Å), 3 Ni (2 at 2.61 and 1 at 2.71 Å) and 6 Ir at 2.62 to 2.69 Å [cuboctahedron]", "Ir1": "3 Ir (1 at 2.57 and 2 at 2.70 Å), 6 Ni at 2.62 to 2.69 Å and 3 W (2 at 2.65 and 1 at 2.70 Å) [cuboctahedron]", "Ir2": "4 Ni (2 at 2.63, 1 at 2.67 and 1 at 2.72 Å), 4 W (1 at 2.65, 1 at 2.66 and 2 at 2.67 Å) and 4 Ir (2 at 2.70 and 2 at 2.72 Å) [cuboctahedron]"}, "shortest_distances_of_other_pairs_Å": {"W–W": 3.79}, "lowest_mixture_of_other_formulas": [{"formula": "WNiIr2", "space_group": "Pmmn", "share_of_atoms": 0.889, "formation_energy_eV_per_atom": -0.298, "structure_is_from": "our own calculations"}, {"formula": "Ni", "share_of_atoms": 0.111}], "energy_above_that_mixture_meV_per_atom": 71}, "notes_on_the_results": {"notes": ["No lower state came from starting with parallel or opposed spins. The first, coarse run had moments, which died in the relaxation."]}, "run_times": {"relaxation_and_ground_state": ["The learned potential PET-OMat, first guess at the structure, which DFT may not use (9 atoms): 11 s on 4 vCPUs (AMD EPYC).", "r²SCAN single point, 3 runs (9 atoms): from 10 s (288 k-points, light settings) to 12 s (320 k-points, light settings) on 4 vCPUs (AMD EPYC), summing to 33 s.", "r²SCAN single point, 18 runs: from 7 s (9 atoms, 288 k-points, spin-polarised, light settings) to 25 s (18 atoms, 160 k-points, spin-polarised, light settings) on 16 vCPUs, summing to 4.2 min.", "r²SCAN relaxation, 2 runs (9 atoms, 320 k-points, spin-polarised, 5 steps): 21 to 27 s each on 16 vCPUs (AMD EPYC).", "r²SCAN single point with band energies (9 atoms, 384 k-points, bands at 514 k-points): 14 s on 16 vCPUs (AMD EPYC).", "r²SCAN single point with density of states (9 atoms, 192 k-points, 1,536-point k-mesh for the density of states): 10 s on 16 vCPUs (AMD EPYC).", "r²SCAN+SOC single point with density of states (9 atoms, 192 k-points, 1,536-point k-mesh for the density of states): 45 s on 16 vCPUs (Intel Xeon).", "Together these used 1.7 vCPU-hours."]}}